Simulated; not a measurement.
{"formula": "BaCo2N2", "space_group": "I4/mcm", "property": "band gap", "method": {"name": "HSE06, without phonons or spin–orbit coupling", "program": "dft", "known_error": "In our tests on 44 magnetic insulators of 3d metals, HSE06 missed the measured gap, mostly an edge of absorption, by 0.7 eV on average, and was usually too wide."}, "notes": ["HSE06's band edges were sought on its k-mesh, at points where the ground state's bands lie at or near their edges, and where its own levels pointed to a narrower gap. So a place that symmetry doesn't fix is usually taken from those bands, and is only rough.", "HSE06 can open a false gap in a magnetic chalcogenide, pnictide or intermetallic compound of V, Cr, Fe, Co or Ni that is really a metal, or make a real gap far too wide: in one of our tests three times the measured one.", "Coordinates of k are in the reciprocal axes of the conventional cell.", "The remaining notes are on the crystal's structure and ground state.", "r²SCAN puts the magnetic metals Cr, Fe and Co too low in energy beside many of their compounds, so this crystal's energy above the hull may be too high."], "caution": "Some of these results are doubtful; see the notes after them.", "values": {"band_gap_eV": 1.36, "gap_type": "indirect", "valence_top_at": "near k = (0, 0, 0.4)", "conduction_bottom_at": "near k = (0.25, 0, 1)", "least_direct_gap_eV": 1.43, "least_direct_gap_at": "near k = (0.25, 0, 1)", "sizes_of_the_largest_moments_within_atomic_spheres_μB": {"Co": 1.81}}, "structure": {"cell": {"a": 6.039, "c": 9.005}, "sites": [["Ba", "4a", 0, 0, 0.25], ["Co", "8h", 0.132, 0.632, 0], ["N", "8h", 0.3361, 0.8361, 0]], "relaxed_in": "r²SCAN", "starting_structure": "a calculated one from the Materials Project"}, "ground_state": {"method": "r²SCAN", "program": "dft", "energy_above_hull_meV_per_atom": 36, "band_gap_eV": 0.0, "magnetic_order": "antiferromagnetic", "kind_of_order_is_decided_in_this_method": false}, "notes_on_the_results": {"notes": ["The moments change markedly in HSE06: one on Co is 1.81 μB, against 0.53 μB in r²SCAN.", "The structure was relaxed as a metal's, since r²SCAN leaves it no gap.", "The remaining notes are on the crystal's structure and ground state.", "The magnetic order is undecided, since the lowest states are too close to rank with confidence. DFT often gives a metal weak moments that the real one lacks, so this one's may not be real.", "In its magnetic order, a distortion strains the crystal by up to 0.6% and shifts atoms by up to 0.04 Å, which is averaged out in the structure that is given.", "Without a U, r²SCAN may turn an insulating nitride with moments into a metal: in our tests HSE06 opened a gap of over 0.3 eV in 12 of 40 such metals."]}, "run_times": {"this_property": ["HSE06 single point with band energies, 3 runs (10 atoms, 5×5×5 k-mesh, spin-polarised): from 76 s (bands at 9 k-points) to 1.7 min (bands at 15 k-points) on 16 vCPUs (AMD EPYC), summing to 4.6 min."]}}